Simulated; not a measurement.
{"formula": "In2NpCl6", "space_group": "P4_2/mnm", "property": "Mössbauer parameters", "of": {"nucleus": "237Np"}, "method": {"name": "r²SCAN", "program": "dft", "known_error": "In our tests its isomer shifts missed 6 measured ones by 6 mm/s on average, of a range of 92."}, "notes": ["The parameters are for atoms at rest. They are calculated with harder PAW data than usual. Velocities are for the γ ray of 59.54 keV. They are calculated without the U, on the structure and in the magnetic order that r²SCAN+U gave. The coupling is eQVzz, for the ground level's tabulated quadrupole moment Q of +3886 mb (Stone, IAEA, INDC(NDS)-0833, 2021).", "The isomer shift is against NpAl₂, from the density at the nucleus by a straight line that is fitted to the measured shifts of 6 sites. So few sites, of which only one is in a metal, make the known error itself unsure. The one of Np(VI) was missed by 16 mm/s when it was left out of the fit. We haven't compared this nucleus's calculated couplings with measured ones.", "Spin–orbit coupling is left out, which can move the gradients at and beside In and Np. In our tests it moved some heavy elements' by next to nothing, and Bi's in Bi₂Se₃ by over half.", "The gradients are those of the magnetic state, whose order, uneven filling of the orbitals or slight distortion can give a site a gradient or an asymmetry that the structure's symmetry forbids.", "The remaining notes are on the crystal's structure and ground state.", "The ground state's moments on neptunium are the spins alone, without the orbital moments that spin–orbit coupling brings. The real moments on neptunium, and their order, may be quite different, or they may vanish.", "r²SCAN+U can choose the wrong magnetic order, or give one to a crystal that really has none."], "caution": "The crystal's structure or ground state is in some doubt; see the notes after the results.", "values": {"sites": {"Np": {"isomer_shift_mm_per_s": -3, "quadrupole_coupling_mm_per_s": null}}}, "structure": {"cell": {"a": 6.992, "c": 13.331}, "sites": [["In", "4e", 0, 0, 0.3346], ["Np", "2a", 0, 0, 0], ["Cl", "4f", 0.264, 0.264, 0], ["Cl", "8j", 0.3186, 0.3186, 0.3556]], "relaxed_in": "r²SCAN+U (U = 1 eV on Np)", "starting_structure": "a calculated one from the Open Quantum Materials Database"}, "ground_state": {"method": "r²SCAN+U", "program": "dft", "energy_above_hull_meV_per_atom": 138, "magnetic_order": "antiferromagnetic", "kind_of_order_is_decided_in_this_method": false}, "notes_on_the_results": {"notes": ["At Np the calculation gives a quadrupole coupling eQVzz of +17.62 mm/s, from Vzz = +9.01 at right angles to c and η = 0.48, with Vzz in 10²¹ V/m².", "No quadrupole coupling is given as a value, since the f shell may be partly filled, and this calculation can't be relied on for which of its orbitals are filled.", "No hyperfine field is given, since at Np it usually comes mostly from the 5f electrons' orbital moment, which needs spin–orbit coupling.", "The remaining notes are on the crystal's structure and ground state.", "The magnetic order is undecided, since the lowest states are too close to rank with confidence.", "The gap depends on the order: in r²SCAN+U and on the same k-points, another state, with a net moment of 3.0 μB per formula unit, has a gap that is 0.13 eV narrower.", "The electrons with a U may settle in several states, and this is the lowest that a search found in this cell."]}, "run_times": {"this_property": ["r²SCAN single point, 2 runs (36 atoms, spin-polarised): 38 s (8 k-points) and 56 s (36 k-points) on 16 vCPUs (AMD EPYC).", "r²SCAN single point with electric field gradients (36 atoms, 36 k-points, spin-polarised, 800 eV cutoff): 2.6 min on 32 vCPUs (AMD EPYC).", "Together these used 1.8 vCPU-hours."]}}